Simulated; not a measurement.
{"formula": "In3AlN4", "space_group": "Cm", "property": "electronic permittivity and Born charges", "method": {"name": "HSE06 perturbation theory, with the ions held, on the structure from r²SCAN", "program": "dft", "known_error": "In our tests of HSE06 on 19 crystals without moments, the electronic permittivity was typically 2% from the measured one, and at worst 35% too low."}, "notes": ["The structure's stability wasn't tested in HSE06."], "caution": "Some of these results are doubtful; see the notes after them.", "values": {"electronic_permittivity": null, "refractive_index": null, "principal_refractive_indices": null, "birefringence": null, "reflectance_below_the_gap": null, "electronic_polarisability_Å3_per_formula_unit": null, "electronic_permittivity_tensor": null, "born_charges_e": null}, "structure": {"cell": {"a": 12.596, "b": 3.421, "c": 5.952, "beta": 117.86}, "sites": [["In", "2a", 0, 0, 0], ["In", "2a", 0.2424, 0, 0.9055], ["In", "2a", 0.4867, 0, 0.4897], ["Al", "2a", 0.7442, 0, 0.4169], ["N", "2a", 0.1964, 0, 0.2227], ["N", "2a", 0.4326, 0, 0.0973], ["N", "2a", 0.6818, 0, 0.6555], ["N", "2a", 0.9157, 0, 0.5901]], "relaxed_in": "r²SCAN", "starting_structure": "an ordered model of a disordered alloy, made by putting other elements into a structure from the Materials Project or the Crystallography Open Database and relaxing it with the learned potential PET-OMat"}, "ground_state": {"method": "r²SCAN", "program": "dft", "energy_above_hull_meV_per_atom": 69, "magnetic_order": "none"}, "notes_on_the_results": {"notes": ["The numbers that follow are only as calculated, and are too unsure to count as results. The response to a field didn't converge with the k-points of our usual mesh, and no finer one was run.", "Electronic permittivity ε∞, with the ions held: 5.75 along b, and from 5.77 to 5.98 in the plane of a and c, with a mean of 5.83. Well below the gap and above the vibrations, the mean gives a refractive index of 2.415, and the birefringence is 0.046.", "Born charges in e, as means over directions, with their range over an element's sites: In +2.81 to +2.88, Al +2.67, N −2.86 to −2.72.", "Where the gap without exact exchange is narrow or closed, as it is here, HSE06's electronic permittivity can be far off.", "The remaining notes are on the crystal's structure and ground state.", "At its size, the gap in r²SCAN is typically 20 to 40% too narrow, by our tests, and can be under half the real one."]}, "run_times": {"this_property": ["HSE06 single point (8 atoms, 64 k-points): 12 s on 16 vCPUs (AMD EPYC).", "HSE06 DFPT permittivity and Born charges with their ground state (8 atoms, 64 k-points): 7.6 min on 16 vCPUs (AMD EPYC).", "Together these used 2.1 vCPU-hours."]}}